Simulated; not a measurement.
{"formula": "La3Pt3Al8", "space_group": "C2/m", "property": "optical response and colour of a metal", "method": {"name": "r²SCAN", "program": "dft", "known_error": "In our tests on 21 metals, its reflectance near 633 nm missed the measured one by 4 percentage points in the median, but by 19 to 28 in copper, TiN and AuAl₂, and in an earlier test by 38 in VN."}, "notes": ["The spectrum is that of independent particles, without local fields or spin–orbit coupling. The free electrons' damping isn't calculated, but taken as 0.1 eV. The transitions between bands are smeared by 0.1 eV, and their lifetimes, which would smooth peaks and dips, are left out.", "A reflectance is a flat surface's at normal incidence, and the colour is that of its mirror reflection in daylight. They and ε are means over polarisations. The film is free-standing and has that mean ε, and the sunlight is AM1.5G. The sphere is far smaller than the wavelength, and a value for a range is a mean over photon energy.", "r²SCAN misplaces the f levels of La, so the transitions from or to them are unreliable.", "The lowest plasmon is taken as the first energy at which ε₁ rises through zero with an ε₂ under 2, or under 5 if that zero is sharp. The strongest peak of energy loss can lie far higher. Over 8 eV ε₁ often grazes zero, so the plasmon can be many eV wide, and another zero could have counted. Its energy hasn't been tested against measurement."], "values": {"unscreened_plasma_energy_of_free_electrons_eV": 2.78, "least_unscreened_plasma_energy_over_polarisations_eV": 2.27, "polarisation_of_plasmon_and_onset": "in the direction in which the crystal conducts best", "lowest_plasmon_eV": 14.34, "interband_onset_eV": null, "reflectance_percent": {"450 nm": 55, "550 nm": 55, "633 nm": 57, "650 nm": 57}, "permittivity_at_633_nm": {"ε1": -0.98, "ε2": 23}, "interband_ε2": {"0.5 eV": 67, "0.75 eV": 43, "1 eV": 38, "1.25 eV": 33, "1.5 eV": 29, "2 eV": 22, "3 eV": 14, "5 eV": 8.5}, "plasmonic_quality_−ε1/ε2_at_633_nm": 0.04, "colour_CIELAB": {"L*": 79, "a*": 0, "b*": 1, "C*": 1}, "sunlight_absorbed_by_an_opaque_piece_percent": 41, "daylight_through_a_10_nm_film_percent": 21, "width_of_hyperbolic_range_eV": 0.0, "absorption_of_a_small_sphere_in_water_um2_per_um3": {"400 to 700 nm": 15, "700 to 1350 nm": 4.4}, "mean_interband_ε2_from_800_to_2500_nm": 39}, "structure": {"cell": {"a": 16.174, "b": 4.522, "c": 9.097, "beta": 123.71}, "sites": [["La", "2a", 0, 0, 0], ["La", "4i", 0.2855, 0, 0.302], ["Pt", "2c", 0, 0, 0.5], ["Pt", "4i", 0.3504, 0, 0.9996], ["Al", "4i", 0.1303, 0, 0.4229], ["Al", "4i", 0.1545, 0, 0.8692], ["Al", "4i", 0.3489, 0, 0.7165], ["Al", "4i", 0.4913, 0, 0.324]], "relaxed_in": "r²SCAN", "starting_structure": "a calculated one from the Alexandria database"}, "ground_state": {"method": "r²SCAN", "program": "dft", "energy_above_hull_meV_per_atom": 90, "magnetic_order": "none"}, "notes_on_the_results": {"notes": ["The free electrons' plasma energy is 2.78 eV (3.2 along b, 2.7 perpendicular to the bc plane and 2.3 along c). The plasmon is given for light polarised in the direction in which the crystal conducts best. With the transitions between bands, the lowest plasmon lies at 14.34 eV, where that polarisation's ε₁ rises through zero and ε₂, with the free electrons' part, is 0.67.", "For light polarised in the direction in which the crystal conducts best, the ε₂ of the transitions between bands is already over 1 at 0.3 eV, the lowest energy that is looked at, so no onset is given. A clear window, in which it stays under 1 just above the plasmon, is looked for only where the plasmon lies under 5 eV.", "At 633 nm, by axis, ε is −6.0 + 22i nearly perpendicular to the bc plane, −1.1 + 18i along b and 4.1 + 28i at 4° from c. Depending on the polarisation, the reflectance runs from 53 to 61%, a contrast of 7 points by the unrounded values.", "The absorption of a small sphere of it in water has no strong, clear peak between 0.5 and 5 eV, but rises to 60 μm² per μm³ by 5 eV. The sphere's plasmon needs ε₁ near −3.5 and a small ε₂.", "From 0.62 eV to 2.28 eV, ε₁ is negative for one polarisation and positive for another, and that is the widest of several such stretches. But to count as hyperbolic it has to be larger in size than ε₂ in both, and no such range is 0.05 eV wide. Within that stretch it comes nearest at 1.12 eV, where ε is −9.5 + 37i along b and 14 + 34i at 23° from c."]}, "run_times": {"this_property": ["r²SCAN single point with independent-particle optics (14 atoms, 240 k-points, 188 bands, k·p interpolation between the k-points): 70 s on 16 vCPUs (AMD EPYC)."]}}